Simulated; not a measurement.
{"formula": "RbU(SO4)2", "space_group": "P6_3/mmc", "property": "electric field gradients and quadrupole couplings", "method": {"name": "r²SCAN+U (U = 1 eV on uranium)", "program": "dft", "known_error": "In our tests on 74 crystals, none a known magnet or with a U, 83 quadrupole couplings lay typically 10% from the measured ones, but small ones can be far off, and in four salts with nearly degenerate d orbitals Fe's Mössbauer splittings were mostly 1.6 to 3 times too large."}, "notes": ["The gradients are for atoms at rest. Vzz is the tensor's principal value of largest size. A coupling is the size of eQVzz/h, for the isotope's tabulated quadrupole moment Q (Stone, IAEA, INDC(NDS)-0833, 2021). A site's number counts its element's sites in the structure's order.", "Spin–orbit coupling is left out, which can move the gradients at and beside U. In our tests it moved some heavy elements' by next to nothing, and Bi's in Bi₂Se₃ by over half.", "The gradients are those of the magnetic state, whose order, uneven filling of the orbitals or slight distortion can give a site a gradient or an asymmetry that the structure's symmetry forbids. Where it makes a site's atoms differ, the largest is given. An NQR line leaves out the hyperfine field of that order, which would split it.", "The remaining notes are on the crystal's structure and ground state.", "The ground state's moments on uranium are the spins alone, without the orbital moments that spin–orbit coupling brings. The real moments on uranium, and their order, may be quite different, or they may vanish.", "In our tests on UO₂, CeO₂ and CeF₃, the gap in r²SCAN+U was about 1 to 3 eV too narrow (against the measured gaps in Chen and Kaltsoyannis, J. Phys. Chem. C 126, 11426, 2022; Lukens et al., Chemical Science, 2023; and Itoh et al., Journal of Luminescence, 2009).", "r²SCAN+U can choose the wrong magnetic order, or give one to a crystal that really has none."], "caution": "The crystal's structure or ground state is in some doubt; see the notes after the results.", "values": {"sites": {"Rb": {"Vzz_1e21_V_per_m2": 1.26, "asymmetry": 0.0, "Vzz_axis": "along c (towards a neighbouring O)", "isotope": "87Rb", "quadrupole_coupling_size_MHz": 4.06, "highest_NQR_line_MHz": 2.03}, "U": {"Vzz_1e21_V_per_m2": null}, "S": {"Vzz_1e21_V_per_m2": 0.51, "asymmetry": 0.0, "isotope": "33S", "quadrupole_coupling_size_MHz": 0.861, "highest_NQR_line_MHz": 0.431}, "O1": {"Vzz_1e21_V_per_m2": 12.4, "asymmetry": 0.0, "isotope": "17O", "quadrupole_coupling_size_MHz": 7.69, "highest_NQR_line_MHz": 2.31}, "O2": {"Vzz_1e21_V_per_m2": 12.8, "asymmetry": 0.16, "isotope": "17O", "quadrupole_coupling_size_MHz": 7.93, "highest_NQR_line_MHz": 2.37}}}, "structure": {"cell": {"a": 5.347, "c": 13.978}, "sites": [["Rb", "2c", "1/3", "2/3", 0.25], ["U", "2a", 0, 0, 0], ["S", "4f", "1/3", "2/3", 0.5958], ["O", "4f", "1/3", "2/3", 0.0107], ["O", "12k", 0.1825, 0.365, 0.6308]], "relaxed_in": "r²SCAN+U (U = 1 eV on uranium)", "starting_structure": "a measured one from the Crystallography Open Database"}, "ground_state": {"method": "r²SCAN+U", "program": "dft", "energy_above_hull_meV_per_atom": null, "magnetic_order": "ferromagnetic", "kind_of_order_is_decided_in_this_method": false}, "notes_on_the_results": {"notes": ["In 10²¹ V/m², Vzz comes out as −49.6 (asymmetry 0.00) at U. That isn't given as a value, since the f shell may be partly filled, and this calculation can't be relied on for which of its orbitals are filled.", "The remaining notes are on the crystal's structure and ground state.", "The magnetic order is undecided, since the lowest states are too close to rank with confidence.", "The electrons with a U may settle in several states, and this is the lowest that a search found in this cell."]}, "run_times": {"this_property": ["r²SCAN+U single point with electric field gradients (24 atoms, 147 k-points, spin-polarised): 17 s on 16 vCPUs (Intel Xeon)."]}}